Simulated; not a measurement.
{"series": "surface segregation, as the face changes (dopant: Te; crystal: Si; cover: Cl)", "what_changes": "the face", "about": "These values are gathered from the members' own records, and the series may have further members that aren't given here. A pair of members is compared in the methods that have both. The methods disagree on it if two put it in opposite orders, each by more than any stated margin, and it's otherwise too close to tell if one is within that margin. Signs are counted likewise. A percentage is null where the mean size is within the margin. Agreement between methods doesn't show that they're right.", "quantities": [{"quantity": "the segregation energy from a deep layer to the lowest site in the second outermost layer of the atoms that it replaces, with any cover left in place, in eV", "methods_and_checks": ["Plane-wave PAW DFT on slabs in the DFT code, with no zero-point terms. The structures were relaxed with r²SCAN+rVV10, and any other method is a single point on those. This sort of step missed our check against measurements. Against 6 measured segregation enthalpies on Si(001) and Ge(001), r²SCAN+rVV10 was off by 0.29 eV on average (53% of their mean size), and too low in 4. On the same structures the error was 0.30 eV (53%) in HSE06-D3(BJ), 0.26 eV (47%) in rev-vdW-DF2, 0.28 eV (51%) in RPBE. Of 9 differences over 0.3 eV between those cases, r²SCAN+rVV10 had the right sign in 8, and was off by 0.39 eV (72%) on average. The references are all one laboratory's, from growth that may not have reached equilibrium, and no compound was checked. RPBE has no dispersion term, so can put a state that dispersion binds, as it does a large adsorbed molecule, far too high. The methods' agreement is therefore also counted without it. "], "members": [{"member": "(001)-2×1", "note": "Its own record lists a doubt. The program warned of one of its states in HSE06-D3(BJ).", "r²SCAN+rVV10": -0.47, "HSE06-D3(BJ)": -0.45, "rev-vdW-DF2": -0.41, "RPBE": -0.36}, {"member": "(110)", "r²SCAN+rVV10": -0.24, "HSE06-D3(BJ)": -0.21, "rev-vdW-DF2": -0.37, "RPBE": -0.44}], "agreement": {"margin": 0.03, "all methods but RPBE": {"on_each_member's_sign": {"agree": 2, "disagree": 0}, "on_each_pair's_order": {"agree": 1, "disagree": 0}}, "all methods": {"on_each_member's_sign": {"agree": 2, "disagree": 0}, "on_each_pair's_order": {"agree": 0, "disagree": 1}}, "HSE06-D3(BJ) against r²SCAN+rVV10": {"on_each_member's_sign": {"agree": 2, "disagree": 0}, "on_each_pair's_order": {"agree": 1, "disagree": 0}, "mean_difference": 0.025, "mean_absolute_difference_as_percent_of_the_mean_size": 7.0, "mean_absolute_difference_in_changes_between_members_as_percent_of_their_mean_size": 4.3}, "rev-vdW-DF2 against r²SCAN+rVV10": {"on_each_member's_sign": {"agree": 2, "disagree": 0}, "on_each_pair's_order": {"agree": 1, "disagree": 0}, "mean_difference": -0.035, "mean_absolute_difference_as_percent_of_the_mean_size": 26.8, "mean_absolute_difference_in_changes_between_members_as_percent_of_their_mean_size": 82.6}, "RPBE against r²SCAN+rVV10": {"on_each_member's_sign": {"agree": 2, "disagree": 0}, "on_each_pair's_order": {"agree": 0, "disagree": 1}, "mean_difference": -0.045, "mean_absolute_difference_as_percent_of_the_mean_size": 43.7, "mean_absolute_difference_in_changes_between_members_as_percent_of_their_mean_size": 134.8}}}, {"quantity": "the segregation energy from a deep layer to a bare top site, whose covering atom goes to the gas as half a molecule, in eV", "methods_and_checks": ["Plane-wave PAW DFT on slabs in the DFT code, with no zero-point terms. The structures were relaxed with r²SCAN+rVV10, and any other method is a single point on those. This sort of step missed our check against measurements. Against 6 measured segregation enthalpies on Si(001) and Ge(001), r²SCAN+rVV10 was off by 0.29 eV on average (53% of their mean size), and too low in 4. On the same structures the error was 0.30 eV (53%) in HSE06-D3(BJ), 0.26 eV (47%) in rev-vdW-DF2, 0.28 eV (51%) in RPBE. Of 9 differences over 0.3 eV between those cases, r²SCAN+rVV10 had the right sign in 8, and was off by 0.39 eV (72%) on average. The references are all one laboratory's, from growth that may not have reached equilibrium, and no compound was checked. RPBE has no dispersion term, so can put a state that dispersion binds, as it does a large adsorbed molecule, far too high. The methods' agreement is therefore also counted without it. "], "members": [{"member": "(001)-2×1", "note": "Its own record lists a doubt. The program warned of one of its states in HSE06-D3(BJ).", "r²SCAN+rVV10": 0.02, "HSE06-D3(BJ)": 0.0, "rev-vdW-DF2": 0.01, "RPBE": -0.28}, {"member": "(110)", "note": "The program warned of one of its states in HSE06-D3(BJ).", "r²SCAN+rVV10": -0.15, "HSE06-D3(BJ)": -0.2, "rev-vdW-DF2": -0.18, "RPBE": -0.68}], "agreement": {"margin": 0.03, "all methods but RPBE": {"on_each_member's_sign": {"agree": 1, "disagree": 0, "too_close_to_tell": 1}, "on_each_pair's_order": {"agree": 1, "disagree": 0}}, "all methods": {"on_each_member's_sign": {"agree": 1, "disagree": 0, "too_close_to_tell": 1}, "on_each_pair's_order": {"agree": 1, "disagree": 0}}, "HSE06-D3(BJ) against r²SCAN+rVV10": {"on_each_member's_sign": {"agree": 1, "disagree": 0, "too_close_to_tell": 1}, "on_each_pair's_order": {"agree": 1, "disagree": 0}, "mean_difference": -0.035, "mean_absolute_difference_as_percent_of_the_mean_size": 41.2, "mean_absolute_difference_in_changes_between_members_as_percent_of_their_mean_size": 17.6}, "rev-vdW-DF2 against r²SCAN+rVV10": {"on_each_member's_sign": {"agree": 1, "disagree": 0, "too_close_to_tell": 1}, "on_each_pair's_order": {"agree": 1, "disagree": 0}, "mean_difference": -0.02, "mean_absolute_difference_as_percent_of_the_mean_size": 23.5, "mean_absolute_difference_in_changes_between_members_as_percent_of_their_mean_size": 11.8}, "RPBE against r²SCAN+rVV10": {"on_each_member's_sign": {"agree": 1, "disagree": 0, "too_close_to_tell": 1}, "on_each_pair's_order": {"agree": 1, "disagree": 0}, "mean_difference": -0.415, "mean_absolute_difference_as_percent_of_the_mean_size": 488.2, "mean_absolute_difference_in_changes_between_members_as_percent_of_their_mean_size": 135.3}}}]}